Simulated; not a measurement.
{"formula": "RbLiNpSe3", "space_group": "Cmcm", "property": "magnetic ground state among collinear orders", "method": {"name": "r²SCAN+rVV10", "program": "dft", "known_error": "On compounds of Ce, Yb and the actinides in our tests, it told rightly whether a magnet has a net moment or is an antiferromagnet in 29 of 41, and gave moments to 30 of 43 that have no magnetic order."}, "notes": ["The moments are spins alone, and a site's is that within a sphere whose radius is about 0.4 of its atom's shortest bond.", "A label such as Se1 counts that element's sites, in the structure's order.", "The values with spin–orbit coupling rest on a further run, with no atom moved and the spins started along c. All the others leave it out. A small change in an actinide's spin doesn't show that the coupling matters little.", "A partly filled 5f shell has several states in r²SCAN, and a calculation can end in one that is up to 0.1 eV per atom above the lowest, with another gap and another ranking of the magnetic orders.", "The moments on neptunium are the spins alone, without the orbital moment, which opposes the spin and is usually as large or larger. The real moments on neptunium, and their order, may be quite different, or they may vanish.", "r²SCAN puts the filled 5f levels of neptunium too high and the empty ones too low, so the real gap may be much wider than r²SCAN's.", "With spin–orbit coupling a gap in r²SCAN+rVV10 is usually too narrow, so it needn't be nearer the real one than the gap without."], "caution": "Some of these results are doubtful; see the notes after them.", "values": {"magnetic_order": "antiferromagnetic", "kind_of_order_is_decided_in_this_method": false, "net_moment_μB_per_formula_unit": 0.0, "site_moments_μB": {"Np": [3.05, -3.05], "Se1": [0.05, -0.05], "Se2": [0.07, -0.07]}, "with_spin_orbit": {"sizes_of_spin_moments_μB": {"Np": 2.89}}, "without_it_on_the_same_k_points": {"sizes_of_spin_moments_μB": {"Np": 3.05}}, "list_of_orders": null}, "structure": {"cell": {"a": 4.231, "b": 14.527, "c": 10.908}, "sites": [["Rb", "4c", 0, 0.2592, 0.25], ["Li", "4c", 0, 0.5392, 0.25], ["Np", "4a", 0, 0, 0], ["Se", "4c", 0, 0.9458, 0.25], ["Se", "8f", 0, 0.3754, 0.5502]], "relaxed_in": "r²SCAN+rVV10", "starting_structure": "a calculated one from the Open Quantum Materials Database"}, "ground_state": {"method": "r²SCAN+rVV10", "program": "dft", "energy_above_hull_meV_per_atom": 0}, "notes_on_the_results": {"notes": ["The magnetic order is undecided, since the lowest states are too close to rank with confidence. One of them has a net moment of 3.0 μB per formula unit, and the values are for another. Spins are parallel out to 6.90 Å, and opposed in all of the Np–Np pairs at 7.57 Å and in none at 8.46 Å. The spins form alternating (010) layers, 7.3 Å apart. The pairs that Se bridges at over 140° are Np–Se–Np at 5.45 Å (148°), all parallel.", "This is the lowest state found from ten collinear starts. With the full k-points, and relaxed only where that promised a gain, this state lies 0.3 meV per Np below parallel spins. Relaxing this order promised next to no gain, so its structure is the one to which the parallel start relaxed. The order that is lowest in rougher runs ends 4.0 meV per Np above this one.", "The ground state's band edges weren't searched for again with spin–orbit coupling, so its gap with that may be too wide.", "A run with spin–orbit coupling can settle in several states, so it was started both afresh and from the saved density of a run without the coupling. The start from the density gives the values with the coupling, since it ended 104 meV per Np atom below the fresh start, which had a gap of 0.56 eV. These starts can't rule out a still lower state. Each run that read the density was on the DFT code, and its time includes a repeat of the run that saved it."]}}